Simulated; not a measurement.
{"material": "amorphous SiO₂/largely crystalline HfO₂ with an oxide layer of 75% Ag and 25% Ti", "family": "dipole layers between amorphous silica and largely crystalline hafnia", "design": {"dopant": "Ag", "codopant": "Ti", "share": 25}, "added_cations_1e14_per_cm2": {"Ag": 5.44, "Ti": 1.81}, "method": "Learned potentials made this structure. NEP89 quenched the two films, and PET-MAD relaxed them, and then, with every mass set to 25 u, melted the middle of the stack at 5000 K, held it at 3200 K for 4.5 ps, cooled it to 1400 K in 9 ps and then to 100 K, and relaxed it. r²SCAN at 500 eV (PAW, Γ point, dipole correction) then relaxed it for up to 12 steps, towards 0.12 eV/Å. Atoms tagged 0 stayed where the potentials put them, and those tagged 2 moved as one body. The undoped stacks' and crystalline oxides' values were calculated beforehand in the DFT code, with the same PAW files. A threshold shift is the vacuum step of a blank, which is the same stack with a layer of HfO₂, less this stack's.", "check_against_measurements": "This method missed its check: for six elements, differences between mean shifts were 0.32 V off, where 0.25 was allowed and predicting no change gives 0.44. That supports a large change's direction, and not its size. The other quantities are unchecked. No measured shift was compared for Ag. Measured with Ti alone, in other stacks: about +0.25 V for 1 nm of its oxide (Maeng et al., Applied Physics Letters 96, 082905, 2010).", "limits": "There is no silicon channel, gate metal or fixed charge, and the layer was put at the interface by hand. The potentials have no explicit long-range electrostatics. PET-MAD's energies favour large dipoles more than r²SCAN's do, so it probably exaggerates differences between layers. The slab's free faces can set its gap. The melt's height is fixed by an assumed volume for each oxide, which the added thickness mostly repeats.", "note": "This is one small glass. Its step scatters from glass to glass by 0.6 to 1.2 V, depending on the layer, so only the mean of many is a prediction. A state's shares are as the DFT code divides it among the atoms, and another division would give other shares.", "zero_of_the_shifts": "The blank only adds HfO₂ to HfO₂, which should shift nothing, yet its vacuum step lies 0.26 ± 0.05 V from that of the stack with no layer, for an unknown cause. So the zero of these shifts is unsure by about that much, and those from the blank were mostly more negative than the measured ones.", "threshold_shift_of_all_cells_V": {"mean": -0.882, "standard_error": 0.079, "cells": 122, "mean_from_the_stack_with_no_layer": -0.603}, "r2SCAN": {"vacuum_step_hafnia_less_silica_eV": 0.412, "slab_gap_eV": 2.002, "highest_filled_state_shares": {"O": 0.42, "Si": 0.01, "Hf": 0.02, "Ag": 0.55, "Ti": 0.0}, "lowest_empty_state_shares": {"O": 0.47, "Si": 0.07, "Hf": 0.01, "Ag": 0.43, "Ti": 0.01}, "threshold_shift_V": -2.356, "largest_force_left_eV_per_angstrom": 0.848, "dopants": {"Ag": {"effective_coordination_number": 3.77, "oxygen_bond_angstrom": 2.361, "share_of_its_oxygens_on_Si": 0.57, "share_of_its_oxygens_on_Hf": 0.48}, "Ti": {"effective_coordination_number": 4.3, "oxygen_bond_angstrom": 1.854, "share_of_its_oxygens_on_Si": 0.3, "share_of_its_oxygens_on_Hf": 1.0}}, "Si_O_Si_bridges": 44, "oxygens_on_one_Si": 8, "O_O_bonds": 0}, "structure_from_the_learned_potentials": {"cell_angstrom": [10.5, 10.5, 29.0], "elements": "O O O O O Si Si O Si Si Si Si O O O O O O Si O O O Si O Si Si O Si Si O O O O O O Si O O O O Si O O O O Si Si Si O O O Si Si Si O O O O O O O Si O O O Si O O Si Si O O Hf Hf O Hf Hf O Hf O O O O O Hf O O O O Hf O O Hf Hf Hf Hf Hf O Hf O O Hf Hf O O O O O O O O Hf O O Hf O Hf O O O O O Hf O O Hf O O O O O Hf O O O O Hf O Hf O O O Hf O Ag O O Ag O Ti Ag O O Ag Ag O Ag Ti O", "tags": "111000101010110100111100010011000101110011101011010100111101110001110000212121122211121111122121111122212111222222222221211111122122211121121222111111111111111", "positions_angstrom": [[7.475, 0.472, 10.038], [1.58, 7.641, 10.217], [10.082, 8.592, 12.724], [3.056, 2.138, 5.456], [9.836, 2.84, 7.749], [6.588, 8.017, 8.706], [9.376, 7.178, 12.344], [6.633, 6.939, 7.502], [2.968, 8.24, 9.618], [5.746, 5.693, 7.014], [6.303, 3.448, 11.379], [9.728, 3.36, 6.195], [9.7, 9.658, 10.47], [3.877, 9.354, 18.273], [7.892, 8.933, 8.551], [2.098, 2.71, 12.057], [4.562, 0.267, 6.624], [6.863, 2.815, 7.689], [6.659, 6.403, 11.412], [2.064, 1.429, 14.343], [7.313, 2.275, 11.843], [6.334, 7.229, 10.077], [1.737, 2.535, 6.29], [1.404, 1.349, 7.366], [3.181, 6.99, 6.869], [0.776, 6.216, 10.194], [0.522, 5.616, 8.698], [4.098, 9.515, 7.49], [9.815, 10.023, 12.048], [3.068, 0.336, 12.078], [2.936, 9.624, 8.642], [5.341, 8.984, 8.379], [10.031, 4.957, 6.32], [0.448, 0.589, 12.467], [1.696, 6.51, 6.468], [1.911, 1.249, 12.766], [3.899, 8.67, 10.887], [3.175, 4.988, 13.043], [3.284, 7.019, 8.504], [5.412, 4.876, 8.375], [4.259, 9.691, 12.16], [0.558, 1.778, 9.819], [7.117, 4.839, 11.079], [1.871, 3.975, 7.059], [5.674, 0.025, 11.865], [6.883, 3.196, 6.094], [1.824, 4.269, 12.512], [1.485, 1.635, 15.865], [3.531, 8.483, 6.368], [1.944, 3.12, 16.452], [0.426, 2.668, 5.334], [4.755, 5.025, 13.265], [5.512, 3.273, 8.489], [0.095, 1.511, 8.322], [9.856, 6.546, 10.913], [7.761, 7.288, 12.179], [1.456, 5.041, 11.096], [9.673, 6.281, 13.597], [6.562, 4.777, 5.965], [4.325, 9.013, 13.584], [8.344, 0.062, 12.508], [8.642, 10.102, 9.334], [9.449, 0.382, 8.224], [4.343, 6.039, 6.289], [8.344, 2.953, 5.487], [7.132, 0.649, 11.609], [5.492, 2.906, 10.063], [5.378, 6.253, 12.386], [0.892, 5.282, 7.16], [4.426, 1.811, 6.247], [4.299, 2.592, 7.67], [5.72, 2.302, 5.399], [7.39, 1.753, 23.236], [0.032, 0.688, 19.515], [2.137, 0.609, 23.655], [0.448, 6.117, 19.602], [3.889, 1.759, 23.235], [2.262, 6.19, 15.343], [8.468, 8.516, 16.613], [2.134, 5.863, 23.663], [0.386, 3.012, 21.657], [9.137, 8.302, 23.604], [9.517, 4.77, 15.938], [9.19, 6.907, 19.151], [3.849, 0.374, 19.503], [5.641, 0.609, 23.658], [3.683, 5.224, 17.764], [0.726, 4.298, 13.66], [1.954, 10.434, 19.99], [7.564, 10.334, 19.321], [5.58, 7.071, 19.596], [0.384, 5.538, 21.848], [3.884, 7.013, 23.233], [0.289, 6.096, 15.21], [9.137, 9.67, 22.126], [7.51, 4.91, 16.021], [7.332, 6.191, 19.648], [0.776, 2.45, 18.633], [8.273, 1.37, 16.477], [0.73, 5.061, 17.85], [9.134, 5.861, 23.666], [0.386, 1.756, 23.236], [5.638, 9.674, 22.13], [7.347, 8.722, 18.187], [5.636, 5.865, 23.662], [7.173, 5.075, 17.89], [6.131, 4.398, 20.041], [8.819, 3.05, 17.716], [7.389, 0.288, 21.838], [5.636, 3.051, 23.61], [9.138, 3.047, 23.618], [2.136, 9.676, 22.126], [2.133, 8.304, 23.599], [0.386, 8.264, 21.646], [7.387, 7.01, 23.235], [0.386, 0.291, 21.84], [9.136, 4.42, 22.143], [7.396, 3.01, 21.657], [5.633, 8.305, 23.605], [9.432, 0.113, 17.784], [3.887, 8.265, 21.647], [7.565, 6.934, 15.688], [2.592, 3.622, 18.485], [1.987, 4.635, 20.059], [1.941, 7.32, 19.127], [3.932, 7.424, 18.668], [8.964, 4.536, 20.036], [7.391, 8.26, 21.648], [3.886, 5.537, 21.85], [4.411, 7.406, 16.636], [3.89, 0.291, 21.842], [5.637, 4.425, 22.14], [2.138, 3.05, 23.61], [7.932, 10.102, 15.583], [9.305, 9.629, 20.092], [3.84, 2.159, 18.733], [0.385, 7.012, 23.232], [5.314, 3.65, 12.616], [7.612, 3.141, 19.442], [9.135, 0.604, 23.656], [6.975, 1.393, 18.077], [7.388, 5.537, 21.849], [2.134, 4.423, 22.139], [3.888, 3.013, 21.653], [9.82, 3.226, 10.906], [8.802, 1.588, 19.994], [10.333, 1.946, 15.857], [2.838, 1.524, 9.764], [10.305, 7.746, 16.17], [10.478, 3.487, 17.245], [1.248, 8.925, 17.581], [7.547, 2.964, 15.323], [5.192, 5.141, 14.839], [6.07, 8.177, 14.592], [9.25, 3.162, 13.711], [1.965, 0.39, 16.719], [3.516, 9.583, 15.695], [3.834, 5.855, 16.069], [5.683, 10.254, 20.076]]}, "structure_after_r2SCAN": {"cell_angstrom": [10.5, 10.5, 29.0], "elements": "O O O O O Si Si O Si Si Si Si O O O O O O Si O O O Si O Si Si O Si Si O O O O O O Si O O O O Si O O O O Si Si Si O O O Si Si Si O O O O O O O Si O O O Si O O Si Si O O Hf Hf O Hf Hf O Hf O O O O O Hf O O O O Hf O O Hf Hf Hf Hf Hf O Hf O O Hf Hf O O O O O O O O Hf O O Hf O Hf O O O O O Hf O O Hf O O O O O Hf O O O O Hf O Hf O O O Hf O Ag O O Ag O Ti Ag O O Ag Ag O Ag Ti O", "tags": "111000101010110100111100010011000101110011101011010100111101110001110000212121122211121111122121111122212111222222222221211111122122211121121222111111111111111", "positions_angstrom": [[7.432, 0.455, 10.026], [1.52, 7.668, 10.154], [10.027, 8.535, 12.725], [3.056, 2.138, 5.456], [9.836, 2.84, 7.749], [6.588, 8.017, 8.706], [9.457, 7.023, 12.498], [6.633, 6.939, 7.502], [2.93, 8.233, 9.6], [5.746, 5.693, 7.014], [6.212, 3.376, 11.375], [9.728, 3.36, 6.195], [9.655, 9.613, 10.453], [3.368, 9.12, 18.182], [7.892, 8.933, 8.551], [2.292, 2.592, 11.883], [4.562, 0.267, 6.624], [6.863, 2.815, 7.689], [6.649, 6.317, 11.43], [1.867, 1.478, 14.218], [7.164, 2.18, 11.865], [6.427, 7.243, 10.118], [1.737, 2.535, 6.29], [1.404, 1.349, 7.366], [3.181, 6.99, 6.869], [0.847, 6.172, 10.199], [0.522, 5.616, 8.698], [4.098, 9.515, 7.49], [9.744, 9.946, 12.033], [2.952, 0.181, 12.037], [2.936, 9.624, 8.642], [5.341, 8.984, 8.379], [10.031, 4.957, 6.32], [0.359, 0.568, 12.357], [1.696, 6.51, 6.468], [1.843, 1.196, 12.647], [3.888, 8.574, 10.858], [3.017, 4.858, 13.152], [3.284, 7.019, 8.504], [5.412, 4.876, 8.375], [4.176, 9.596, 12.138], [0.569, 1.77, 9.806], [7.022, 4.75, 11.04], [1.871, 3.975, 7.059], [5.589, -0.076, 11.833], [6.883, 3.196, 6.094], [1.81, 4.138, 12.274], [1.176, 1.557, 15.704], [3.531, 8.483, 6.368], [1.549, 3.053, 16.318], [0.426, 2.668, 5.334], [4.62, 4.96, 13.224], [5.512, 3.273, 8.489], [0.095, 1.511, 8.322], [10.01, 6.358, 11.1], [7.828, 6.999, 12.284], [1.794, 5.037, 10.886], [9.843, 6.29, 13.831], [6.562, 4.777, 5.965], [4.185, 8.907, 13.554], [8.258, -0.04, 12.477], [8.623, 10.108, 9.329], [9.449, 0.382, 8.224], [4.343, 6.039, 6.289], [8.344, 2.953, 5.487], [7.043, 0.567, 11.599], [5.433, 2.846, 10.034], [5.302, 6.174, 12.35], [0.892, 5.282, 7.16], [4.426, 1.811, 6.247], [4.299, 2.592, 7.67], [5.72, 2.302, 5.399], [6.844, 1.448, 23.062], [-0.501, 0.545, 19.428], [1.591, 0.305, 23.481], [-0.059, 5.929, 19.528], [3.343, 1.455, 23.061], [1.889, 6.046, 15.359], [8.076, 8.494, 16.639], [1.588, 5.558, 23.489], [-0.16, 2.708, 21.482], [8.591, 7.998, 23.43], [9.115, 4.563, 15.748], [8.682, 6.708, 19.029], [3.323, 0.178, 19.377], [5.096, 0.305, 23.484], [3.245, 5.06, 17.696], [0.376, 3.968, 12.964], [1.415, 10.227, 19.82], [7.022, 10.187, 19.208], [5.095, 6.834, 19.501], [-0.162, 5.234, 21.674], [3.339, 6.708, 23.059], [-0.046, 6.104, 15.702], [8.592, 9.366, 21.952], [7.095, 4.793, 15.882], [6.844, 5.965, 19.54], [0.324, 2.263, 18.458], [7.78, 1.228, 16.326], [0.223, 4.971, 17.638], [8.589, 5.556, 23.492], [-0.16, 1.451, 23.062], [5.092, 9.37, 21.956], [6.786, 8.599, 18.062], [5.091, 5.561, 23.488], [6.706, 4.867, 17.744], [5.584, 4.145, 19.866], [8.383, 2.85, 17.57], [6.843, -0.017, 21.664], [5.09, 2.747, 23.436], [8.592, 2.743, 23.444], [1.59, 9.372, 21.952], [1.588, 8.0, 23.425], [-0.16, 7.96, 21.472], [6.842, 6.706, 23.061], [-0.16, -0.013, 21.666], [8.59, 4.116, 21.969], [6.85, 2.706, 21.483], [5.087, 8.001, 23.431], [8.916, -0.052, 17.64], [3.342, 7.96, 21.472], [7.367, 6.809, 15.652], [2.144, 3.418, 18.342], [1.42, 4.375, 19.89], [1.477, 7.058, 19.091], [3.448, 7.182, 18.595], [8.427, 4.311, 19.874], [6.846, 7.955, 21.474], [3.34, 5.233, 21.676], [4.053, 7.192, 16.568], [3.344, -0.014, 21.668], [5.091, 4.121, 21.966], [1.593, 2.746, 23.436], [7.483, 9.964, 15.451], [8.776, 9.441, 19.917], [3.371, 1.952, 18.589], [-0.161, 6.708, 23.058], [5.173, 3.596, 12.563], [7.064, 2.945, 19.247], [8.59, 0.3, 23.482], [6.464, 1.238, 17.903], [6.843, 5.232, 21.675], [1.588, 4.119, 21.965], [3.343, 2.708, 21.479], [9.89, 3.038, 11.154], [8.254, 1.402, 19.839], [10.002, 1.776, 15.704], [2.864, 1.604, 9.725], [9.972, 7.788, 16.463], [10.014, 3.288, 17.07], [0.931, 8.994, 17.628], [7.136, 2.82, 15.179], [5.037, 5.059, 14.806], [5.856, 8.079, 14.614], [8.959, 3.13, 13.751], [1.718, 0.323, 16.527], [3.282, 9.458, 15.618], [3.492, 5.655, 15.997], [5.146, 10.062, 19.926]]}, "run_times": ["melt and quench of 2 cells with the learned potential PET-MAD, 64 runs (159 atoms): 2,038 to 5,096 s each on 4 vCPUs (AMD EPYC, Intel Xeon).", "r²SCAN relaxation, 122 runs (159 atoms): 91 to 1,051 s each on 16 vCPUs (AMD EPYC, Intel Xeon).", "HSE06 single point, 4 runs (159 atoms): 439 to 852 s each on 16 vCPUs (AMD EPYC, Intel Xeon)."]}